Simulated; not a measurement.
{"formula": "Ba2Sr3CaS6", "space_group": "C2/m", "property": "electric field gradients and quadrupole couplings", "method": {"name": "r²SCAN+rVV10", "program": "dft", "known_error": "In our tests on 74 crystals, 83 quadrupole couplings of various elements lay typically 10% from the measured ones, and within 25% four times in five, though small ones can be far off."}, "notes": ["The gradients are for atoms at rest. Vzz is the tensor's principal value of largest size. A coupling is the size of eQVzz/h, for the isotope's tabulated quadrupole moment Q (Stone, IAEA, INDC(NDS)-0833, 2021). A site's number counts its element's sites in the structure's order.", "The remaining notes are on the crystal's structure and ground state.", "The gap in r²SCAN+rVV10 is typically 20 to 30% too narrow, by our tests."], "structure": {"cell": {"a": 7.473, "b": 12.942, "c": 7.46, "beta": 109.53}, "sites": [["Ba", "4g", 0, 0.1667, 0], ["Sr", "2c", 0, 0, 0.5], ["Sr", "4h", 0, 0.3332, 0.5], ["Ca", "2b", 0, 0.5, 0], ["S", "4i", 0.2681, 0, 0.2525], ["S", "8j", 0.2442, 0.3412, 0.2561]], "relaxed_in": "r²SCAN+rVV10", "starting_structure": "a calculated one from the Alexandria database"}, "values": {"sites": {"Ba": {"Vzz_1e21_V_per_m2": 0.34, "asymmetry": 0.57, "isotope": "137Ba", "quadrupole_coupling_size_MHz": 1.94, "highest_NQR_line_MHz": 1.02}, "Sr1": {"Vzz_1e21_V_per_m2": 4.53, "asymmetry": 0.36, "isotope": "87Sr", "quadrupole_coupling_size_MHz": 33.4, "highest_NQR_line_MHz": 5.51}, "Sr2": {"Vzz_1e21_V_per_m2": -2.1, "asymmetry": 0.62, "isotope": "87Sr", "quadrupole_coupling_size_MHz": 15.5, "highest_NQR_line_MHz": 2.49}, "Ca": {"Vzz_1e21_V_per_m2": -0.53, "asymmetry": 0.52, "isotope": "43Ca", "quadrupole_coupling_size_MHz": 0.527, "highest_NQR_line_MHz": 0.11}, "S1": {"Vzz_1e21_V_per_m2": 2.12, "asymmetry": 0.47, "Vzz_axis": "along its bonds to Ca and Sr", "isotope": "33S", "quadrupole_coupling_size_MHz": 3.57, "highest_NQR_line_MHz": 1.85}, "S2": {"Vzz_1e21_V_per_m2": 2.15, "asymmetry": 0.27, "Vzz_axis": "along its bonds to Ca and Sr", "isotope": "33S", "quadrupole_coupling_size_MHz": 3.6, "highest_NQR_line_MHz": 1.82}}}, "ground_state": {"method": "r²SCAN+rVV10", "program": "dft", "energy_above_hull_meV_per_atom": 36, "magnetic_order": "none"}, "notes_on_the_results": {"notes": ["By Löwdin's projections, S1's p orbital along the axis of Vzz holds 1.62 electrons, and the two across it 1.62 each on average; S2's p orbital along the axis of Vzz holds 1.62 electrons, and the two across it 1.63 each on average. These counts move charge from anions to cations, so they compare only between sites with like neighbours, and to about 0.03 electron. In our tests an imbalance of under 0.2 electron followed the gradient poorly."]}, "run_times": {"this_property": ["r²SCAN+rVV10 single point with electric field gradients (12 atoms, 5×5×5 k-mesh): 9 s on 16 vCPUs (AMD EPYC).", "r²SCAN+rVV10 single point (12 atoms, 5×5×5 k-mesh): 10 s on 16 vCPUs (AMD EPYC).", "Together these used 5.1 vCPU-minutes."]}}